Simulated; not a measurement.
{"formula": "SrFe3Cr9O19", "space_group": "P6_3/mmc", "property": "relaxed structure and formation energy", "method": {"name": "r²SCAN+U (U = 2.5 eV on Fe and 1 eV on Cr)", "program": "dft", "known_error": "On oxides and halides with a U in our tests, it missed measured formation enthalpies by 0.03 eV per atom and volumes by 1% on average. Its competing phases and elements may have used any of our builds. Put on one zero, their energies agreed within 0.13 meV per atom in nine of ten, but about one magnetic run in fifty ended in another state."}, "notes": ["A learned potential took the relaxation's first steps, and DFT finished it. No distortion of lower symmetry was looked for, except any that an order of spins or orbitals brings, so the crystal may be unstable against one.", "The hull is built from a list of measured and predicted phases of these elements, in the same method. Most of those were relaxed by a learned potential and then loosely by DFT, which in a few left the potential's cell as it was.", "The energies of the metals with a U, and of O₂, F₂ and Cl₂, each have a shift that is fitted to measured formation enthalpies.", "A label such as Fe1 counts that element's sites, in the structure's order.", "The formation energy is relative to fcc Sr (ferromagnetic in r²SCAN, unlike the real metal; the moments lower that metal by about 8 meV per Sr atom), Fe's fitted energy, Cr's fitted energy and O₂'s fitted energy.", "Our list of phases has no other structure of this formula, so none was compared.", "In our tests on oxides, the gap in r²SCAN with a U missed measured ones by 0.5 eV on average, and was about as often too wide as too narrow.", "r²SCAN+U can choose the wrong magnetic order, or give one to a crystal that really has none."], "structure": {"cell": {"a": 5.841, "c": 22.646}, "sites": [["Sr", "2c", "1/3", "2/3", 0.25], ["Fe", "2b", 0, 0, 0.25], ["Fe", "4f", "1/3", "2/3", 0.5276], ["Cr", "2a", 0, 0, 0], ["Cr", "4f", "1/3", "2/3", 0.6918], ["Cr", "12k", 0.1678, 0.3356, 0.1084], ["O", "4e", 0, 0, 0.1523], ["O", "4f", "1/3", "2/3", 0.0571], ["O", "6h", 0.8148, 0.6296, 0.25], ["O", "12k", 0.1538, 0.3076, 0.5534], ["O", "12k", 0.4928, 0.9856, 0.1516]], "relaxed_in": "r²SCAN+U (U = 2.5 eV on Fe and 1 eV on Cr)", "before_relaxation": {"source": "a guess, made by putting other elements into another crystal's structure, and relaxing or resizing it with learned potentials", "space_group": "P6_3/mmc", "cell": {"a": 5.87, "c": 22.752}, "sites": [["Sr", "2c", "1/3", "2/3", 0.25], ["Fe", "2b", 0, 0, 0.25], ["Fe", "4f", "1/3", "2/3", 0.526], ["Cr", "2a", 0, 0, 0], ["Cr", "4f", "1/3", "2/3", 0.6912], ["Cr", "12k", 0.1675, 0.335, 0.1081], ["O", "4e", 0, 0, 0.1505], ["O", "4f", "1/3", "2/3", 0.0586], ["O", "6h", 0.8163, 0.6326, 0.25], ["O", "12k", 0.1544, 0.3088, 0.5534], ["O", "12k", 0.4961, 0.9922, 0.1505]]}}, "values": {"formation_energy_eV_per_atom": -2.297, "energy_above_hull_meV_per_atom": 0, "band_gap_eV": 0.75, "gap_is_direct": true, "least_direct_gap_eV": 0.75, "density_g_per_cm3": 5.1, "volume_Å3_per_atom": 10.46, "magnetic_order": "ferrimagnetic", "kind_of_order_is_decided_in_this_method": true, "net_moment_μB_per_formula_unit": 12.0, "dimensions_of_bonding": 3, "is_polar": false, "nearest_neighbours_Å": {"Fe–O": 1.87, "Cr–O": 1.91, "Sr–O": 2.75}, "neighbours": {"Sr": "12 O (6 at 2.75 and 6 at 2.93 Å) [SrO₁₂ anticuboctahedron]", "Fe1": "5 O (3 at 1.87 and 2 at 2.21 Å) [FeO₅ trigonal bipyramid]", "Fe2": "4 O (3 at 1.91 and 1 at 1.92 Å) [FeO₄ tetrahedron]", "Cr1, Cr2 and Cr3": "6 O at 1.91 to 2.05 Å [CrO₆ octahedron, angles 81 to 100°]", "O1": "3 Cr at 1.97 Å and 1 Fe at 2.21 Å", "O2 and O4": "1 Fe at 1.91 to 1.92 Å and 3 Cr at 1.97 to 2.05 Å", "O3": "1 Fe at 1.87 Å, 2 Cr at 2.00 Å and 2 Sr at 2.93 Å", "O5": "3 Cr (2 at 1.91 and 1 at 1.98 Å) and 1 Sr at 2.75 Å"}, "shortest_distances_of_other_pairs_Å": {"Cr–Cr": 2.63, "Sr–Fe": 3.37, "Fe–Cr": 3.43, "Fe–Fe": 3.6, "Sr–Cr": 3.62}, "lowest_mixture_of_other_formulas": [{"formula": "Cr2O3", "space_group": "R-3c", "share_of_atoms": 0.547, "formation_energy_eV_per_atom": -2.375, "structure_is_from": "the Materials Project"}, {"formula": "Fe2O3", "space_group": "R-3c", "share_of_atoms": 0.234, "formation_energy_eV_per_atom": -1.703, "structure_is_from": "the Materials Project"}, {"formula": "SrCr2O4", "space_group": "Pmmn", "share_of_atoms": 0.219, "formation_energy_eV_per_atom": -2.66, "structure_is_from": "the Materials Project"}], "energy_above_that_mixture_meV_per_atom": -18}, "notes_on_the_results": {"notes": ["Through its 12 O, Sr shares faces with 6 Cr, edges with 3 Fe and 6 Cr, and corners with 6 Sr. Through its 5 O, Fe1 shares edges with 3 Sr, and corners with 12 Cr. Through its 4 O, Fe2 shares corners with 12 Cr. Through its 6 O, Cr1 shares edges with 6 Cr, and corners with 6 Fe. Through its 6 O, Cr2 shares faces with 3 Sr and 1 Cr, and corners with 3 Fe and 6 Cr (Cr–O–Cr 127°). Through its 6 O, Cr3 shares edges with 1 Sr and 5 Cr, and corners with 4 Fe and 2 Cr (Cr–O–Cr 127°).", "The relaxed crystal is itself among the listed phases, one built by analogy with a form of SrGa₃Cr₉O₁₉.", "Occupations of the d shells' natural orbitals, out of 1 for each spin, with U = 1 eV on Cr and 2.5 eV on Fe: Fe1, majority 1.00 × 2, 0.99 × 3 and minority 0.25 × 2, 0.24, 0.08 × 2; Fe2, majority 1.00 × 2, 0.99 × 3 and minority 0.23 × 2, 0.21, 0.11 × 2; Cr1, majority 0.97 × 3, 0.31 × 2 and minority 0.25 × 2, 0.10 × 3; Cr2, majority 0.98, 0.97 × 2, 0.31 × 2 and minority 0.24 × 2, 0.10, 0.09 × 2. Other sites are left out.", "The band gap is direct, at Γ. Both edges of the gap belong to the majority spin."]}, "run_times": {"relaxation_and_ground_state": ["The learned potential PET-OMat, first guess at the structure, which DFT may not use (64 atoms): 18 s on 4 vCPUs (AMD EPYC).", "r²SCAN+U single point, 94 runs (spin-polarised): from 22 s (64 atoms, 16 k-points) to 4.5 min (64 atoms, 50 k-points, light settings) on 16 vCPUs, summing to 2.3 h.", "r²SCAN+U search for the lowest filling of the orbitals (64 atoms, 9 k-points, spin-polarised, light settings): 40 min on 4 vCPUs (Intel Xeon).", "r²SCAN+U relaxation, 8 runs (spin-polarised): from 70 s (64 atoms, 16 k-points, 7 steps) to 7.5 min (128 atoms, 16 k-points, 7 steps) on 16 vCPUs, summing to 20 min.", "r²SCAN+U single point (64 atoms, 50 k-points, light settings): 97 s on 16 vCPUs (Intel Xeon).", "r²SCAN+U single point with band energies, 2 runs (64 atoms, 98 k-points, spin-polarised): 72 s (bands at 3 k-points) and 3.9 min (bands at 44 k-points) on 16 vCPUs (Intel Xeon).", "Together these used 46 vCPU-hours."]}}